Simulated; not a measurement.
{"formula": "Rb2SrCeTe4", "space_group": "P2/m", "property": "band gap", "method": {"name": "HSE06, without phonons or spin–orbit coupling, but for the values that name the coupling", "program": "dft", "known_error": "In our three tests on gaps that end in an empty f level, HSE06 without spin–orbit coupling lay 0 to 1.1 eV above the measured optical gap."}, "notes": ["The change that spin–orbit coupling makes to the gap is from HSE06 made self-consistent with it.", "Coordinates of k are in the reciprocal axes of the conventional cell.", "The remaining notes are on the crystal's structure and ground state.", "r²SCAN leaves the 4f electron of trivalent Ce at the Fermi level, which can make an insulator a metal. A partly filled 4f shell has several states in r²SCAN, and a calculation can end in one that is up to 0.1 eV per atom above the lowest."], "caution": "The crystal's structure or ground state is in some doubt; see the notes after the results.", "values": {"band_gap_eV": 1.15, "gap_type": "indirect", "valence_top_at": "Γ", "conduction_bottom_at": "zone-boundary point k = (0.5, 0.5, 0)", "least_direct_gap_eV": 1.41, "least_direct_gap_at": "zone-boundary point k = (0.5, 0, −0.5)", "band_gap_with_spin_orbit_eV": 0.89, "least_direct_gap_with_spin_orbit_eV": 1.13}, "structure": {"cell": {"a": 8.101, "b": 4.69, "c": 8.802, "beta": 107.72}, "sites": [["Rb", "1a", 0, 0, 0], ["Rb", "1e", 0.5, 0.5, 0], ["Sr", "1f", 0, 0.5, 0.5], ["Ce", "1g", 0.5, 0, 0.5], ["Te", "2m", 0.2578, 0, 0.7086], ["Te", "2n", 0.2825, 0.5, 0.2966]], "relaxed_in": "r²SCAN+rVV10", "starting_structure": "a calculated one from the Alexandria database"}, "ground_state": {"method": "r²SCAN+rVV10", "program": "dft", "energy_above_hull_meV_per_atom": 48, "band_gap_eV": 0.58, "band_gap_with_spin_orbit_eV": 0.4, "magnetic_order": "none"}, "notes_on_the_results": {"notes": ["The remaining notes are on the crystal's structure and ground state.", "Its Ce comes out tetravalent, with no moment, which is doubtful in a compound without N, O, F or Cl: in our tests Ce was trivalent in all 30 such compounds that had a gap and a measured structure, though most of their formulas ask for that. So the real crystal, if it exists, may have moments on Ce, and then a narrower gap or none, whatever the method's usual error."]}, "run_times": {"this_property": ["HSE06 single point with band energies, 2 runs (8 atoms): 50 s (12 k-points, bands at 3 k-points) and 4.1 min (50 k-points, bands at 7 k-points) on 16 vCPUs (Intel Xeon).", "HSE06+SOC single point with band energies (8 atoms, 12 k-points, bands at 3 k-points): 5.8 min on 16 vCPUs (Intel Xeon).", "Together these used 2.9 vCPU-hours."]}}